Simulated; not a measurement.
{"series": "On β-ZrF₄(-111), one Zr atom takes one H after another", "what_changes": "their number", "about": "These values are gathered from the members' own records, and the series may have further members that aren't given here. A pair of members is compared in the methods that have both. The methods disagree on it if two put it in opposite orders, each by more than any stated margin, and it's otherwise too close to tell if one is within that margin. Signs are counted likewise. A percentage is null where the mean size is within the margin. Agreement between methods doesn't show that they're right.", "quantities": [{"quantity": "the energy to take up the last ligand from its acid, in eV", "methods_and_checks": ["A model of a step in thermal atomic layer etching. Materials and reagents are varied systematically, so this pair needn't be a known or workable etch. Each value is the energy of its equation's right side less the left, so a large positive one is a very unfavourable step. What isn't in square brackets is a gas. Each gas is the one written molecule, though some would condense or form dimers, as those of Al and Ga do strongly. Plane-wave PAW DFT, with no zero-point terms. Learned potentials proposed the structures, r²SCAN+rVV10 converged them, and any other method is a single point on those. RPBE has no dispersion term, so can put a state that dispersion binds, as it does a large adsorbed molecule, far too high. This sort missed our check against the temperatures at which chlorosilanes and TiCl₄ begin to etch fluoride powders, which tests only an order. Over 17 cases, the energy of an atom's whole removal from one flat face in r²SCAN+rVV10 put 28 of 38 like pairs (74%) in the measured order, where the mark was 75% and chance gives 50%. Those cases rest on seven slabs, and no other ligand or sort of surface was tested. With two or more ligands on the atom, one search alone can miss a far lower form. "], "members": [{"member": "1", "note": "[surface] + H₂ → [Zr with 1 H] + HF. With 1 H, 1 H lies under the surface, and no way there was calculated. So that state's energy isn't that of binding on top. With 1 H, the Zr atom has moved 3.0 Å from its site.", "r²SCAN+rVV10": 2.31, "HSE06-D3(BJ)": 2.07, "rev-vdW-DF2": 2.18, "RPBE": 2.05, "ωB97M-V": 2.35}, {"member": "2", "note": "[Zr with 1 H] + H₂ → [Zr with 2 H] + HF. With 1 H, 1 H lies under the surface, and no way there was calculated. So that state's energy isn't that of binding on top. With 1 H, the Zr atom has moved 3.0 Å from its site. With 2 H, a form with a ligand on a neighbouring atom may lie lower. With 2 H, 1 H lies under the surface, and no way there was calculated. So that state's energy isn't that of binding on top. With 2 H, the Zr atom has moved 3.1 Å from its site.", "r²SCAN+rVV10": 1.89, "HSE06-D3(BJ)": 1.58, "rev-vdW-DF2": 1.73, "RPBE": 1.46, "ωB97M-V": 1.83}, {"member": "3", "note": "[Zr with 2 H] + H₂ → [Zr with 3 H] + HF. With 2 H, a form with a ligand on a neighbouring atom may lie lower. With 2 H, 1 H lies under the surface, and no way there was calculated. So that state's energy isn't that of binding on top. With 2 H, the Zr atom has moved 3.1 Å from its site. With 3 H, a form with a ligand on a neighbouring atom may lie lower. With 3 H, 2 H lie under the surface, and no way there was calculated. So that state's energy isn't that of binding on top. With 3 H, the Zr atom has moved 3.1 Å from its site.", "r²SCAN+rVV10": 1.84, "HSE06-D3(BJ)": 1.51, "rev-vdW-DF2": 1.69, "RPBE": 1.38, "ωB97M-V": 1.77}, {"member": "4", "note": "[Zr with 3 H] + H₂ → [Zr with 4 H] + HF. With 3 H, a form with a ligand on a neighbouring atom may lie lower. With 3 H, 2 H lie under the surface, and no way there was calculated. So that state's energy isn't that of binding on top. With 3 H, the Zr atom has moved 3.1 Å from its site. With 4 H, a form with a ligand on a neighbouring atom may lie lower. With 4 H, 2 H lie under the surface, and no way there was calculated. So that state's energy isn't that of binding on top. With 4 H, the Zr atom has moved 3.1 Å from its site.", "r²SCAN+rVV10": 1.91, "HSE06-D3(BJ)": 1.6, "rev-vdW-DF2": 1.77, "RPBE": 1.5, "ωB97M-V": 1.82}], "agreement": {"margin": 0.03, "all methods but RPBE": {"on_each_member's_sign": {"agree": 4, "disagree": 0}, "on_each_pair's_order": {"agree": 5, "disagree": 0, "too_close_to_tell": 1}}, "all methods": {"on_each_member's_sign": {"agree": 4, "disagree": 0}, "on_each_pair's_order": {"agree": 5, "disagree": 0, "too_close_to_tell": 1}}, "HSE06-D3(BJ) against r²SCAN+rVV10": {"on_each_member's_sign": {"agree": 4, "disagree": 0}, "on_each_pair's_order": {"agree": 5, "disagree": 0, "too_close_to_tell": 1}, "mean_difference": -0.297, "mean_absolute_difference_as_percent_of_the_mean_size": 15.0, "mean_absolute_difference_in_changes_between_members_as_percent_of_their_mean_size": 18.9}, "rev-vdW-DF2 against r²SCAN+rVV10": {"on_each_member's_sign": {"agree": 4, "disagree": 0}, "on_each_pair's_order": {"agree": 5, "disagree": 0, "too_close_to_tell": 1}, "mean_difference": -0.145, "mean_absolute_difference_as_percent_of_the_mean_size": 7.3, "mean_absolute_difference_in_changes_between_members_as_percent_of_their_mean_size": 7.0}, "ωB97M-V against r²SCAN+rVV10": {"on_each_member's_sign": {"agree": 4, "disagree": 0}, "on_each_pair's_order": {"agree": 5, "disagree": 0, "too_close_to_tell": 1}, "mean_difference": -0.045, "mean_absolute_difference_as_percent_of_the_mean_size": 3.3, "mean_absolute_difference_in_changes_between_members_as_percent_of_their_mean_size": 28.0}, "RPBE against r²SCAN+rVV10": {"on_each_member's_sign": {"agree": 4, "disagree": 0}, "on_each_pair's_order": {"agree": 5, "disagree": 0, "too_close_to_tell": 1}, "mean_difference": -0.39, "mean_absolute_difference_as_percent_of_the_mean_size": 19.6, "mean_absolute_difference_in_changes_between_members_as_percent_of_their_mean_size": 43.4}}}, {"quantity": "the energy for the atom to leave with its ligands, in eV", "methods_and_checks": ["A model of a step in thermal atomic layer etching. Materials and reagents are varied systematically, so this pair needn't be a known or workable etch. Each value is the energy of its equation's right side less the left, so a large positive one is a very unfavourable step. What isn't in square brackets is a gas. Each gas is the one written molecule, though some would condense or form dimers, as those of Al and Ga do strongly. Plane-wave PAW DFT, with no zero-point terms. Learned potentials proposed the structures, r²SCAN+rVV10 converged them, and any other method is a single point on those. RPBE has no dispersion term, so can put a state that dispersion binds, as it does a large adsorbed molecule, far too high. This sort missed our check against the temperatures at which chlorosilanes and TiCl₄ begin to etch fluoride powders, which tests only an order. Over 17 cases, the energy of an atom's whole removal from one flat face in r²SCAN+rVV10 put 28 of 38 like pairs (74%) in the measured order, where the mark was 75% and chance gives 50%. Those cases rest on seven slabs, and no other ligand or sort of surface was tested. With two or more ligands on the atom, one search alone can miss a far lower form. "], "members": [{"member": "1", "note": "[Zr with 1 H] → [vacancy] + ZrHF₃. With 1 H, 1 H lies under the surface, and no way there was calculated. So that state's energy isn't that of binding on top. With 1 H, the Zr atom has moved 3.0 Å from its site.", "r²SCAN+rVV10": 2.68, "HSE06-D3(BJ)": 2.4, "rev-vdW-DF2": 2.04, "ωB97M-V": 2.51}, {"member": "2", "note": "[Zr with 2 H] → [vacancy] + ZrH₂F₂. With 2 H, a form with a ligand on a neighbouring atom may lie lower. With 2 H, 1 H lies under the surface, and no way there was calculated. So that state's energy isn't that of binding on top. With 2 H, the Zr atom has moved 3.1 Å from its site.", "r²SCAN+rVV10": 3.17, "HSE06-D3(BJ)": 3.01, "rev-vdW-DF2": 2.66, "RPBE": 1.36, "ωB97M-V": 2.92}, {"member": "3", "note": "[Zr with 3 H] → [vacancy] + ZrH₃F. With 3 H, a form with a ligand on a neighbouring atom may lie lower. With 3 H, 2 H lie under the surface, and no way there was calculated. So that state's energy isn't that of binding on top. With 3 H, the Zr atom has moved 3.1 Å from its site.", "r²SCAN+rVV10": 3.81, "HSE06-D3(BJ)": 3.8, "rev-vdW-DF2": 3.42, "RPBE": 2.32, "ωB97M-V": 3.51}, {"member": "4", "note": "[Zr with 4 H] → [vacancy] + ZrH₄. With 4 H, a form with a ligand on a neighbouring atom may lie lower. With 4 H, 2 H lie under the surface, and no way there was calculated. So that state's energy isn't that of binding on top. With 4 H, the Zr atom has moved 3.1 Å from its site.", "r²SCAN+rVV10": 4.48, "HSE06-D3(BJ)": 4.59, "rev-vdW-DF2": 4.21, "RPBE": 3.25, "ωB97M-V": 4.15}]}, {"quantity": "the energy of the whole removal from this site, in eV", "methods_and_checks": ["A model of a step in thermal atomic layer etching. Materials and reagents are varied systematically, so this pair needn't be a known or workable etch. Each value is the energy of its equation's right side less the left, so a large positive one is a very unfavourable step. What isn't in square brackets is a gas. Each gas is the one written molecule, though some would condense or form dimers, as those of Al and Ga do strongly. Plane-wave PAW DFT, with no zero-point terms. Learned potentials proposed the structures, r²SCAN+rVV10 converged them, and any other method is a single point on those. RPBE has no dispersion term, so can put a state that dispersion binds, as it does a large adsorbed molecule, far too high. This sort missed our check against the temperatures at which chlorosilanes and TiCl₄ begin to etch fluoride powders, which tests only an order. Over 17 cases, the energy of an atom's whole removal from one flat face in r²SCAN+rVV10 put 28 of 38 like pairs (74%) in the measured order, where the mark was 75% and chance gives 50%. Those cases rest on seven slabs, and no other ligand or sort of surface was tested. With two or more ligands on the atom, one search alone can miss a far lower form. "], "members": [{"member": "1", "note": "[surface] + H₂ → [vacancy] + ZrHF₃ + HF.", "r²SCAN+rVV10": 5.0, "HSE06-D3(BJ)": 4.48, "rev-vdW-DF2": 4.23, "RPBE": 2.63, "ωB97M-V": 4.86}, {"member": "2", "note": "[surface] + 2 H₂ → [vacancy] + ZrH₂F₂ + 2 HF.", "r²SCAN+rVV10": 7.37, "HSE06-D3(BJ)": 6.67, "rev-vdW-DF2": 6.57, "RPBE": 4.87, "ωB97M-V": 7.1}, {"member": "3", "note": "[surface] + 3 H₂ → [vacancy] + ZrH₃F + 3 HF.", "r²SCAN+rVV10": 9.85, "HSE06-D3(BJ)": 8.97, "rev-vdW-DF2": 9.02, "RPBE": 7.21, "ωB97M-V": 9.46}, {"member": "4", "note": "[surface] + 4 H₂ → [vacancy] + ZrH₄ + 4 HF.", "r²SCAN+rVV10": 12.43, "HSE06-D3(BJ)": 11.36, "rev-vdW-DF2": 11.58, "RPBE": 9.64, "ωB97M-V": 11.92}], "agreement": {"margin": 0.03, "all methods but RPBE": {"on_each_member's_sign": {"agree": 4, "disagree": 0}, "on_each_pair's_order": {"agree": 6, "disagree": 0}}, "all methods": {"on_each_member's_sign": {"agree": 4, "disagree": 0}, "on_each_pair's_order": {"agree": 6, "disagree": 0}}, "HSE06-D3(BJ) against r²SCAN+rVV10": {"on_each_member's_sign": {"agree": 4, "disagree": 0}, "on_each_pair's_order": {"agree": 6, "disagree": 0}, "mean_difference": -0.792, "mean_absolute_difference_as_percent_of_the_mean_size": 9.1, "mean_absolute_difference_in_changes_between_members_as_percent_of_their_mean_size": 7.4}, "rev-vdW-DF2 against r²SCAN+rVV10": {"on_each_member's_sign": {"agree": 4, "disagree": 0}, "on_each_pair's_order": {"agree": 6, "disagree": 0}, "mean_difference": -0.812, "mean_absolute_difference_as_percent_of_the_mean_size": 9.4, "mean_absolute_difference_in_changes_between_members_as_percent_of_their_mean_size": 1.1}, "ωB97M-V against r²SCAN+rVV10": {"on_each_member's_sign": {"agree": 4, "disagree": 0}, "on_each_pair's_order": {"agree": 6, "disagree": 0}, "mean_difference": -0.327, "mean_absolute_difference_as_percent_of_the_mean_size": 3.8, "mean_absolute_difference_in_changes_between_members_as_percent_of_their_mean_size": 5.0}, "RPBE against r²SCAN+rVV10": {"on_each_member's_sign": {"agree": 4, "disagree": 0}, "on_each_pair's_order": {"agree": 6, "disagree": 0}, "mean_difference": -2.57, "mean_absolute_difference_as_percent_of_the_mean_size": 29.7, "mean_absolute_difference_in_changes_between_members_as_percent_of_their_mean_size": 5.7}}}, {"quantity": "the energy of the whole removal from the bulk crystal, in eV", "methods_and_checks": ["A model of a step in thermal atomic layer etching. Materials and reagents are varied systematically, so this pair needn't be a known or workable etch. Each value is the energy of its equation's right side less the left, so a large positive one is a very unfavourable step. What isn't in square brackets is a gas. Each gas is the one written molecule, though some would condense or form dimers, as those of Al and Ga do strongly. Plane-wave PAW DFT, with no zero-point terms. Learned potentials proposed the structures, r²SCAN+rVV10 converged them, and any other method is a single point on those. RPBE has no dispersion term, so can put a state that dispersion binds, as it does a large adsorbed molecule, far too high. This sort missed our check against the temperatures at which chlorosilanes and TiCl₄ begin to etch fluoride powders, which tests only an order. Over 17 cases, the energy of an atom's whole removal from one flat face in r²SCAN+rVV10 put 28 of 38 like pairs (74%) in the measured order, where the mark was 75% and chance gives 50%. Those cases rest on seven slabs, and no other ligand or sort of surface was tested. With two or more ligands on the atom, one search alone can miss a far lower form. "], "members": [{"member": "1", "note": "[Zr's share of the crystal] + H₂ → ZrHF₃ + HF.", "r²SCAN+rVV10": 4.84, "HSE06-D3(BJ)": 4.35, "rev-vdW-DF2": 4.09, "RPBE": 2.48, "ωB97M-V": 4.73}, {"member": "2", "note": "[Zr's share of the crystal] + 2 H₂ → ZrH₂F₂ + 2 HF.", "r²SCAN+rVV10": 7.22, "HSE06-D3(BJ)": 6.54, "rev-vdW-DF2": 6.44, "RPBE": 4.72, "ωB97M-V": 6.98}, {"member": "3", "note": "[Zr's share of the crystal] + 3 H₂ → ZrH₃F + 3 HF.", "r²SCAN+rVV10": 9.7, "HSE06-D3(BJ)": 8.84, "rev-vdW-DF2": 8.89, "RPBE": 7.06, "ωB97M-V": 9.34}, {"member": "4", "note": "[Zr's share of the crystal] + 4 H₂ → ZrH₄ + 4 HF.", "r²SCAN+rVV10": 12.28, "HSE06-D3(BJ)": 11.23, "rev-vdW-DF2": 11.45, "RPBE": 9.5, "ωB97M-V": 11.8}], "agreement": {"margin": 0.03, "all methods but RPBE": {"on_each_member's_sign": {"agree": 4, "disagree": 0}, "on_each_pair's_order": {"agree": 6, "disagree": 0}}, "all methods": {"on_each_member's_sign": {"agree": 4, "disagree": 0}, "on_each_pair's_order": {"agree": 6, "disagree": 0}}, "HSE06-D3(BJ) against r²SCAN+rVV10": {"on_each_member's_sign": {"agree": 4, "disagree": 0}, "on_each_pair's_order": {"agree": 6, "disagree": 0}, "mean_difference": -0.77, "mean_absolute_difference_as_percent_of_the_mean_size": 9.0, "mean_absolute_difference_in_changes_between_members_as_percent_of_their_mean_size": 7.5}, "rev-vdW-DF2 against r²SCAN+rVV10": {"on_each_member's_sign": {"agree": 4, "disagree": 0}, "on_each_pair's_order": {"agree": 6, "disagree": 0}, "mean_difference": -0.792, "mean_absolute_difference_as_percent_of_the_mean_size": 9.3, "mean_absolute_difference_in_changes_between_members_as_percent_of_their_mean_size": 1.1}, "ωB97M-V against r²SCAN+rVV10": {"on_each_member's_sign": {"agree": 4, "disagree": 0}, "on_each_pair's_order": {"agree": 6, "disagree": 0}, "mean_difference": -0.297, "mean_absolute_difference_as_percent_of_the_mean_size": 3.5, "mean_absolute_difference_in_changes_between_members_as_percent_of_their_mean_size": 5.0}, "RPBE against r²SCAN+rVV10": {"on_each_member's_sign": {"agree": 4, "disagree": 0}, "on_each_pair's_order": {"agree": 6, "disagree": 0}, "mean_difference": -2.57, "mean_absolute_difference_as_percent_of_the_mean_size": 30.2, "mean_absolute_difference_in_changes_between_members_as_percent_of_their_mean_size": 5.6}}}, {"quantity": "the energy to take up the last ligand from another reagent, in eV", "methods_and_checks": ["A model of a step in thermal atomic layer etching. Materials and reagents are varied systematically, so this pair needn't be a known or workable etch. Each value is the energy of its equation's right side less the left, so a large positive one is a very unfavourable step. What isn't in square brackets is a gas. Each gas is the one written molecule, though some would condense or form dimers, as those of Al and Ga do strongly. Plane-wave PAW DFT, with no zero-point terms. Learned potentials proposed the structures, r²SCAN+rVV10 converged them, and any other method is a single point on those. RPBE has no dispersion term, so can put a state that dispersion binds, as it does a large adsorbed molecule, far too high. This sort missed our check against the temperatures at which chlorosilanes and TiCl₄ begin to etch fluoride powders, which tests only an order. Over 17 cases, the energy of an atom's whole removal from one flat face in r²SCAN+rVV10 put 28 of 38 like pairs (74%) in the measured order, where the mark was 75% and chance gives 50%. Those cases rest on seven slabs, and no other ligand or sort of surface was tested. With two or more ligands on the atom, one search alone can miss a far lower form. "], "members": [{"member": "1", "note": "[surface] + SiH₄ → [Zr with 1 H] + SiH₃F. With 1 H, 1 H lies under the surface, and no way there was calculated. So that state's energy isn't that of binding on top. With 1 H, the Zr atom has moved 3.0 Å from its site.", "r²SCAN+rVV10": 1.16, "HSE06-D3(BJ)": 1.08, "rev-vdW-DF2": 1.08, "RPBE": 1.08, "ωB97M-V": 1.24}, {"member": "2", "note": "[Zr with 1 H] + SiH₄ → [Zr with 2 H] + SiH₃F. With 1 H, 1 H lies under the surface, and no way there was calculated. So that state's energy isn't that of binding on top. With 1 H, the Zr atom has moved 3.0 Å from its site. With 2 H, a form with a ligand on a neighbouring atom may lie lower. With 2 H, 1 H lies under the surface, and no way there was calculated. So that state's energy isn't that of binding on top. With 2 H, the Zr atom has moved 3.1 Å from its site.", "r²SCAN+rVV10": 0.73, "HSE06-D3(BJ)": 0.59, "rev-vdW-DF2": 0.63, "ωB97M-V": 0.73}, {"member": "3", "note": "[Zr with 2 H] + SiH₄ → [Zr with 3 H] + SiH₃F. With 2 H, a form with a ligand on a neighbouring atom may lie lower. With 2 H, 1 H lies under the surface, and no way there was calculated. So that state's energy isn't that of binding on top. With 2 H, the Zr atom has moved 3.1 Å from its site. With 3 H, a form with a ligand on a neighbouring atom may lie lower. With 3 H, 2 H lie under the surface, and no way there was calculated. So that state's energy isn't that of binding on top. With 3 H, the Zr atom has moved 3.1 Å from its site.", "r²SCAN+rVV10": 0.68, "HSE06-D3(BJ)": 0.51, "rev-vdW-DF2": 0.59, "RPBE": 0.4, "ωB97M-V": 0.67}, {"member": "4", "note": "[Zr with 3 H] + SiH₄ → [Zr with 4 H] + SiH₃F. With 3 H, a form with a ligand on a neighbouring atom may lie lower. With 3 H, 2 H lie under the surface, and no way there was calculated. So that state's energy isn't that of binding on top. With 3 H, the Zr atom has moved 3.1 Å from its site. With 4 H, a form with a ligand on a neighbouring atom may lie lower. With 4 H, 2 H lie under the surface, and no way there was calculated. So that state's energy isn't that of binding on top. With 4 H, the Zr atom has moved 3.1 Å from its site.", "r²SCAN+rVV10": 0.75, "HSE06-D3(BJ)": 0.61, "rev-vdW-DF2": 0.67, "RPBE": 0.53, "ωB97M-V": 0.71}]}, {"quantity": "the energy of the whole removal from this site by that reagent, in eV", "methods_and_checks": ["A model of a step in thermal atomic layer etching. Materials and reagents are varied systematically, so this pair needn't be a known or workable etch. Each value is the energy of its equation's right side less the left, so a large positive one is a very unfavourable step. What isn't in square brackets is a gas. Each gas is the one written molecule, though some would condense or form dimers, as those of Al and Ga do strongly. Plane-wave PAW DFT, with no zero-point terms. Learned potentials proposed the structures, r²SCAN+rVV10 converged them, and any other method is a single point on those. RPBE has no dispersion term, so can put a state that dispersion binds, as it does a large adsorbed molecule, far too high. This sort missed our check against the temperatures at which chlorosilanes and TiCl₄ begin to etch fluoride powders, which tests only an order. Over 17 cases, the energy of an atom's whole removal from one flat face in r²SCAN+rVV10 put 28 of 38 like pairs (74%) in the measured order, where the mark was 75% and chance gives 50%. Those cases rest on seven slabs, and no other ligand or sort of surface was tested. With two or more ligands on the atom, one search alone can miss a far lower form. "], "members": [{"member": "1", "note": "[surface] + SiH₄ → [vacancy] + ZrHF₃ + SiH₃F.", "r²SCAN+rVV10": 3.84, "HSE06-D3(BJ)": 3.48, "rev-vdW-DF2": 3.13, "RPBE": 1.66, "ωB97M-V": 3.75}, {"member": "2", "note": "[surface] + 2 SiH₄ → [vacancy] + ZrH₂F₂ + 2 SiH₃F.", "r²SCAN+rVV10": 5.06, "HSE06-D3(BJ)": 4.67, "rev-vdW-DF2": 4.37, "RPBE": 2.92, "ωB97M-V": 4.9}, {"member": "3", "note": "[surface] + 3 SiH₄ → [vacancy] + ZrH₃F + 3 SiH₃F.", "r²SCAN+rVV10": 6.38, "HSE06-D3(BJ)": 5.97, "rev-vdW-DF2": 5.72, "RPBE": 4.29, "ωB97M-V": 6.15}, {"member": "4", "note": "[surface] + 4 SiH₄ → [vacancy] + ZrH₄ + 4 SiH₃F.", "r²SCAN+rVV10": 7.81, "HSE06-D3(BJ)": 7.36, "rev-vdW-DF2": 7.18, "RPBE": 5.75, "ωB97M-V": 7.51}], "agreement": {"margin": 0.03, "all methods but RPBE": {"on_each_member's_sign": {"agree": 4, "disagree": 0}, "on_each_pair's_order": {"agree": 6, "disagree": 0}}, "all methods": {"on_each_member's_sign": {"agree": 4, "disagree": 0}, "on_each_pair's_order": {"agree": 6, "disagree": 0}}, "HSE06-D3(BJ) against r²SCAN+rVV10": {"on_each_member's_sign": {"agree": 4, "disagree": 0}, "on_each_pair's_order": {"agree": 6, "disagree": 0}, "mean_difference": -0.402, "mean_absolute_difference_as_percent_of_the_mean_size": 7.0, "mean_absolute_difference_in_changes_between_members_as_percent_of_their_mean_size": 2.2}, "rev-vdW-DF2 against r²SCAN+rVV10": {"on_each_member's_sign": {"agree": 4, "disagree": 0}, "on_each_pair's_order": {"agree": 6, "disagree": 0}, "mean_difference": -0.672, "mean_absolute_difference_as_percent_of_the_mean_size": 11.7, "mean_absolute_difference_in_changes_between_members_as_percent_of_their_mean_size": 2.0}, "ωB97M-V against r²SCAN+rVV10": {"on_each_member's_sign": {"agree": 4, "disagree": 0}, "on_each_pair's_order": {"agree": 6, "disagree": 0}, "mean_difference": -0.195, "mean_absolute_difference_as_percent_of_the_mean_size": 3.4, "mean_absolute_difference_in_changes_between_members_as_percent_of_their_mean_size": 5.3}, "RPBE against r²SCAN+rVV10": {"on_each_member's_sign": {"agree": 4, "disagree": 0}, "on_each_pair's_order": {"agree": 6, "disagree": 0}, "mean_difference": -2.12, "mean_absolute_difference_as_percent_of_the_mean_size": 36.7, "mean_absolute_difference_in_changes_between_members_as_percent_of_their_mean_size": 3.1}}}]}